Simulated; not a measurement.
{"formula": "BaAgNbS4", "space_group": "P2_1/m", "property": "band gap", "method": {"name": "HSE06, without phonons or spin–orbit coupling, but for the values that name the coupling", "program": "dft", "known_error": "In our tests on nine compounds of Cu with an early transition metal, HSE06 was usually too wide, by 0.3 eV on average, and in two such oxides of Ag it was within 0.25."}, "notes": ["HSE06's band edges were sought on its k-mesh, at points where the ground state's bands lie at or near their edges, and where its own levels pointed to a narrower gap. So a place that symmetry doesn't fix is usually taken from those bands, and is only rough.", "Coordinates of k are in the reciprocal axes of the conventional cell."], "structure": {"cell": {"a": 6.093, "b": 7.125, "c": 8.524, "beta": 104.82}, "sites": [["Ag", "2e", 0.2096, 0.25, 0.3714], ["Ba", "2e", 0.2546, 0.25, 0.9194], ["Nb", "2e", 0.6991, 0.25, 0.3147], ["S", "2e", 0.8575, 0.25, 0.0959], ["S", "2e", 0.9565, 0.25, 0.5602], ["S", "4f", 0.4621, -0.0022, 0.2716]], "relaxed_in": "r²SCAN+rVV10", "starting_structure": "a calculated one from the Alexandria database"}, "values": {"band_gap_eV": 2.63, "gap_type": "indirect", "valence_top_at": "near k = (0.5, 0.08, 0)", "conduction_bottom_at": "Γ", "least_direct_gap_eV": 2.77, "least_direct_gap_at": "zone-boundary point k = (0.5, 0, 0)", "band_gap_with_spin_orbit_eV": 2.62}, "ground_state": {"method": "r²SCAN+rVV10", "program": "dft", "energy_above_hull_meV_per_atom": 64, "band_gap_eV": 1.98, "magnetic_order": "none"}, "notes_on_the_results": {"notes": ["The gap with spin–orbit coupling is HSE06's, less the 0.01 eV that the coupling takes from the gap in r²SCAN on this structure."]}, "run_times": {"this_property": ["HSE06 single point with band energies (14 atoms, 24 k-points, bands at 5 k-points): 27 s on 16 vCPUs (AMD EPYC).", "r²SCAN single point (14 atoms, 24 k-points): 12 s on 4 vCPUs (AMD EPYC).", "r²SCAN single point (14 atoms, 120 k-points): 15 s on 16 vCPUs (AMD EPYC).", "r²SCAN single point with band energies (14 atoms, 24 k-points, bands at 87 k-points): 15 s on 16 vCPUs (AMD EPYC).", "r²SCAN single point with band energies, 2 runs (14 atoms, 24 k-points): 22 s (bands at 36 k-points) and 23 s (bands at 38 k-points) on 4 vCPUs (AMD EPYC).", "r²SCAN+SOC single point with band energies (14 atoms, 24 k-points, with a search for the band edges over many further k-points): 20 s on 16 vCPUs (AMD EPYC).", "Together these used 24 vCPU-minutes.", "Of these, the runs added for a study of the band edges with spin–orbit coupling (methods run: r²SCAN, r²SCAN+SOC) used 17 vCPU-minutes.", "A calculation may also rest on runs that weren't added for it."]}}